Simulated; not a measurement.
{"title": "A matched pair for the selective deposition of Ru: Ru(EtCp)₂, with SiPh(OMe)₃ as the inhibitor, on Cu(111) and on SiOCH", "precursor": "Ru(EtCp)₂ [bis(ethylcyclopentadienyl)ruthenium]", "inhibitor": "SiPh(OMe)₃ [trimethoxy(phenyl)silane]", "series": ["Selective deposition: Ru(EtCp)₂ [bis(ethylcyclopentadienyl)ruthenium], after each inhibitor, on two surfaces. The first is bare Cu(111), and the second is methylated amorphous SiO₂ (a model of SiOCH), with 2.8 Si–CH₃ and 1.4 OH per nm²"], "method": "Plane-wave PAW DFT, on periodic slabs. Learned potentials quenched any glass and proposed the poses and paths, and r²SCAN+rVV10 refined the lowest, so it gives the structures, bond lengths and charges. The other functionals' energies are single points on those structures, with hybrids only where the slab has a gap. A lower pose or path may exist, and only a few sorts of first reaction were searched. On a layer those were up to three sorts at what is left of the surface, and one attack on the inhibitor.", "known_errors": "Such calculations failed our test of whether they predict a measured selectivity. A kinetic rule, which we fixed beforehand, turned their energies into a call of growth on one surface, on the other, or with no selectivity. It was right for 22 of 50 published cases (44%), where always saying “no selectivity” is right for 25. Of the 25 selective cases it got 6 and had 3 backwards, and it called 9 of the other 25 selective. Where all the functionals agreed it was right for 19 of 38. On 24 further cases it got 11, as does that same guess. This tests the slabs, the energies and that rule together, and says nothing of any one energy's accuracy. The simpler comparisons of rates that are given here weren't tested themselves, and neither they nor the methods' agreement should be read as a forecast of whether or where a film grows. Each surface is one small, ideal patch, which is taken to stay as it is. A rate is that of the most reactive site that was found, however scarce, so a face with few such sites can seem as reactive as one with many. Steps, grain boundaries, dirt, later reactions, the precursor's decomposition in the gas and the growth of nuclei are left out, so a ratio of first steps' rates isn't a film's selectivity. This method's transition states missed our check against measurements: r²SCAN+rVV10 put 18 of 19, mostly of small molecules on silicon and metals, lower against the gas than experiments do, and was off by 0.38 eV on average (76% of their mean size, or 3.7 decades in a rate at 250 °C), and rev-vdW-DF2 by 0.30 eV (59%). A second check judged r²SCAN+rVV10's mean errors by pass marks that we fixed beforehand. Its measurements are mostly of small molecules, and its desorptions mostly of weakly bound ones, near 200 K. The 55 free-energy barriers to desorption from metals were 22% off, mostly too high, which passes, but is no better than guessing one value for all (rev-vdW-DF2 was 30% off, mostly too low, and misses). Without Au and Ag r²SCAN+rVV10's error is 32%, which would miss. The 31 on bare oxides and graphite were 18% off, which passes (rev-vdW-DF2 was 29% off, and misses). The 20 prefactors of desorption were 1.5 decades off, mostly too high, which only just passes, but is no better than guessing one value for all. The 16 free-energy barriers to a first reaction on metals were 26% off, mostly too low, which misses (rev-vdW-DF2 was 26% off, mostly too low, and misses). The 14 free-energy barriers to a layer's decomposition on metals were 51% off, mostly too high, which misses, and is no better than guessing one value for all (rev-vdW-DF2 was 50% off, and misses). The worst was four times too high, in a perfect layer that left its fragments no free site, and 3 more layers gave no value. The 10 chances that a precursor reacts at a collision were 4.2 decades off, too high in 8, which misses, and is no better than guessing one value for all (rev-vdW-DF2 was 4.0 decades off, too high in 8, and misses). About half of those references are our estimates from the dose that saturates a face, whereas the calculation is for its best site. The 12 chances that H₂ or CH₄ reacts at a collision with a metal were 1.6 decades off, too high in 12, which passes (rev-vdW-DF2 was 1.0 decades off, too high in 10, and passes). The 43 full layers' densities were 27% off, which misses. On metals the outcome was right for 42 of 43 molecules that react on heating, and 18 of 27 that leave whole, which misses. Another 5 of its slowest cases hadn't ended. No rate was checked for a precursor of Mo, Ru or Hf, on a native oxide, or for any precursor on a layer. The SiOCH slab may not be in its lowest form. ", "definitions": "Energies are electronic ones, in eV, with no zero-point term. A binding energy, a top and a reaction energy count from the surface and the molecule apart, and are negative where they lie lower. A reaction's top is its highest saddle, or what stands in for one, and its products may lie higher still. Its barrier is that top above the whole molecule's bound state, as it's given. No barrier was searched between that state and the gas or a path's start, so the desorption barrier is taken as the binding's size. A reaction's values are those of the site where its path was followed, and its product may lie lower at another. A table of the fastest reaction's rates takes each method's own fastest at each temperature. But on a layer each reaction's way in from the gas was followed too, and gives the top where it's the harder step. A star marks what is bound to the surface, and ·H a molecule or ligand that has taken up a hydrogen.", "rates": {"about": "Rates are by transition-state theory, from each named method's energies on r²SCAN+rVV10's structures, with a value for each temperature. The spread is the range of the methods' logarithms. rev-vdW-DF2 and optB88-vdW are close kin, so their agreement shows little. Gases are ideal, with their translation, rigid rotation, symmetry number and spin. Calculated vibrations are r²SCAN+rVV10's harmonic ones, of the whole molecule and of the surface's light atoms that it engages. A small imaginary one counts as real, and any under 50 cm⁻¹ is raised to that. Estimated vibrations come from a rule of ours, which turns a gas's rigid motions into soft vibrations and is fitted to calculated ones, so their prefactors are only typical ones. On 919 calculated states, most of them outside that fit, it misses the free energy's thermal part by 12% on average (about 13-fold in a rate at 280 °C), and by far more with bulky ligands, so it's shifted to match a like calculated state where there is one. Every site is taken to cover 0.2 nm², to match the calculated one, to ignore its neighbours and to trap each molecule that strikes it while it's empty. Desorption follows from that by detailed balance. “At once” marks a constant over kT/h, about 10¹³ s⁻¹, where this theory fails and no spread is given. A reaction's rate is how fast an unreacted site is converted for good, if that were its only reaction. A product can fall back until its by-product leaves, or until a further step uses it up, which is assumed to take a second. Only the time that a site spends unreacted is counted, so a rate can exceed that step's. An H atom that splits off an arriving molecule on a metal is assumed not to return. The rate includes the wait for a molecule, so it can't exceed the collisions, and methods that all reach that limit may still differ on the barrier. Tunnelling, other conformers and a weakly bound molecule's free gliding are left out, so the spread isn't the whole error. These are single steps on an ideal face, and not rates of growth.", "celsius": [150, 250, 350], "pressures_Pa": {"precursor": 10, "inhibitor": 100}}, "surfaces": {"Cu(111)": {"is": "bare Cu(111)", "work_function_eV": {"r²SCAN+rVV10": 4.93}}, "SiOCH": {"is": "methylated amorphous SiO₂ (a model of SiOCH), with 2.8 Si–CH₃ and 1.4 OH per nm²", "note": "This is one patch of 1.5 nm² of one glass, whose sites differ from each other and from other patches'. It has strained small rings, and hollows about 5 Å deep. Its methyls are all on top, where a real low-k film also has them inside, and often pores.", "slab's_band_edges_from_the_vacuum_eV": {"r²SCAN+rVV10": {"highest_filled": -7.73, "lowest_empty": -1.43}, "HSE06-D3(BJ)": {"highest_filled": -8.57, "lowest_empty": -1.24}}}}, "precursor_on_the_clean_surfaces": {"Cu(111)": {"cell": "0.88 nm², 64 atoms before the gas, 4×4 k-points and 510 eV", "whole_molecule": {"held_by": "no bond or hydrogen bond, going by distances", "shortest_distances_Å": {"its H to the face's Cu": 2.29}, "bader_charge_of_the_bound_molecule_e": -0.06, "binding_energy_eV": {"r²SCAN+rVV10": -1.11, "rev-vdW-DF2": -0.88, "optB88-vdW": -1.16, "spread": "0.28 eV (25%)"}, "vibrations": "calculated", "desorption": {"log10_prefactor_per_second_at_250_C": 16.8, "log10_rate_constant_per_second": {"r²SCAN+rVV10": [4.1, 6.6, 8.2], "rev-vdW-DF2": [6.8, 8.8, 10.0], "optB88-vdW": [3.6, 6.1, 7.8], "spread": [3.2, 2.7, 2.2]}}}, "fastest_reaction_by_r²SCAN+rVV10_at_250_C": {"equation": "Ru(EtCp)₂ → C₁₄H₁₇Ru* + H*, by C–H scission", "doubts": ["Some of these results are doubtful; see the notes after them."], "sort": "scission of one of its C–H bonds", "lengths_at_its_top_Å": {"C–H, parting": 1.61}, "bader_charge_of_the_gas's_atoms_at_its_end_e": -0.65, "barrier_eV": {"r²SCAN+rVV10": 1.07, "rev-vdW-DF2": 1.22, "optB88-vdW": 1.33, "spread": "0.26 eV (24%)"}, "top_eV": {"r²SCAN+rVV10": -0.04, "rev-vdW-DF2": 0.34, "optB88-vdW": 0.17, "spread": "0.38 eV"}, "reaction_energy_eV": {"r²SCAN+rVV10": -1.02, "rev-vdW-DF2": -0.47, "optB88-vdW": -0.62, "spread": "0.55 eV (54%)"}, "vibrations": "calculated and estimated", "log10_prefactor_per_second_at_250_C": 12.4, "notes_on_the_results": {"doubts": ["By r²SCAN+rVV10 at 250 °C its H could return within a second, so its rate holds only if that H is carried off.", "On its path the molecule comes near its periodic image, so the values include that contact."]}}, "log10_rate_of_the_fastest_reaction_per_site_per_second": {"r²SCAN+rVV10": [1.4, 1.3, 1.0], "rev-vdW-DF2": [-2.8, -2.4, -2.1], "optB88-vdW": [-1.5, -0.8, -0.7], "spread": [4.2, 3.7, 3.1]}, "other_reactions": [{"equation": "Ru(EtCp)₂ → Ru(EtCp)* + EtCp*", "doubts": ["Its top is the highest structure on the lowest way through all that DFT's search calculated, and may be no true saddle.", "Some of these results are doubtful; see the notes after them."], "r²SCAN+rVV10": {"top_eV": 0.21, "reaction_energy_eV": -0.8}, "notes_on_the_results": {"doubts": ["At 250 °C its product mostly falls back.", "On its path the molecule comes near its periodic image, so the values include that contact."]}}]}, "SiOCH": {"cell": "1.45 nm², 109 atoms before the gas, 1×1 k-points and 540 eV", "whole_molecule": {"held_by": "no bond or hydrogen bond, going by distances", "shortest_distances_Å": {"its C to the face's H": 2.1}, "bader_charge_of_the_bound_molecule_e": 0.03, "binding_energy_eV": {"r²SCAN+rVV10": -0.84, "rev-vdW-DF2": -0.77, "optB88-vdW": -1.1, "HSE06-D3(BJ)": -0.97, "ωB97M-V": -0.9, "spread": "0.33 eV (39%)"}, "vibrations": "calculated", "desorption": {"log10_prefactor_per_second_at_250_C": 17.3, "log10_rate_constant_per_second": {"r²SCAN+rVV10": [8.6, 10.3, 11.4], "rev-vdW-DF2": [9.3, 10.9, 11.9], "optB88-vdW": [5.5, 7.8, 9.3], "HSE06-D3(BJ)": [7.0, 9.0, 10.3], "ωB97M-V": [7.8, 9.6, 10.8], "spread": [3.8, 3.1, 2.6]}}}, "fastest_reaction_by_r²SCAN+rVV10_at_250_C": {"equation": "O–H* + Ru(EtCp)₂ → O–Ru(EtCp)* + EtCpH", "doubts": ["Some of these results are doubtful; see the notes after them."], "sort": "exchange of its EtCp with the face's O–H", "lengths_at_its_top_Å": {"O–H, parting": 1.24, "H–C, forming": 1.35, "Ru–O, forming": 2.17}, "barrier_eV": {"r²SCAN+rVV10": 2.02, "rev-vdW-DF2": 1.98, "optB88-vdW": 1.91, "HSE06-D3(BJ)": 2.21, "ωB97M-V": 2.35, "spread": "0.44 eV (22%)"}, "top_eV": {"r²SCAN+rVV10": 1.18, "rev-vdW-DF2": 1.2, "optB88-vdW": 0.81, "HSE06-D3(BJ)": 1.24, "ωB97M-V": 1.44, "spread": "0.63 eV (53%)"}, "reaction_energy_with_the_by_product_in_the_gas_eV": {"r²SCAN+rVV10": 1.98, "rev-vdW-DF2": 1.89, "optB88-vdW": 1.57, "HSE06-D3(BJ)": 1.96, "ωB97M-V": 2.02, "spread": "0.45 eV (23%)"}, "desorption_barrier_of_the_by_product_eV": {"r²SCAN+rVV10": 1.73, "rev-vdW-DF2": 1.62, "optB88-vdW": 1.71, "HSE06-D3(BJ)": 1.57, "ωB97M-V": 1.57, "spread": "0.16 eV (9%)"}, "vibrations": "calculated", "log10_prefactor_per_second_at_250_C": 12.2, "notes_on_the_results": {"doubts": ["A stretch of its way has no located saddle, and a higher one may lie there."]}}, "log10_rate_of_the_fastest_reaction_per_site_per_second": {"r²SCAN+rVV10": [-18.6, -14.5, -11.5], "rev-vdW-DF2": [-17.8, -13.6, -10.9], "optB88-vdW": [-13.9, -10.6, -8.3], "HSE06-D3(BJ)": [-18.7, -14.3, -11.4], "ωB97M-V": [-19.5, -15.1, -12.5], "spread": [5.6, 4.5, 4.2]}}}, "inhibitor_on_the_clean_surfaces": {"Cu(111)": {"cell": "1.48 nm², 108 atoms before the gas, 3×3 k-points and 540 eV", "whole_molecule": {"held_by": "3 bonds between its C and the face's Cu", "shortest_distances_Å": {"its C to the face's Cu": 2.2}, "bader_charge_of_the_bound_molecule_e": -0.25, "binding_energy_eV": {"r²SCAN+rVV10": -1.53, "rev-vdW-DF2": -0.85, "optB88-vdW": -0.89, "spread": "0.68 eV (44%)"}, "vibrations": "calculated", "desorption": {"log10_prefactor_per_second_at_250_C": 19.3, "log10_rate_constant_per_second": {"r²SCAN+rVV10": [1.6, 5.0, 7.3], "rev-vdW-DF2": [9.7, 11.5, 12.8], "optB88-vdW": [9.2, 11.2, 12.4], "spread": [8.1, 6.5, 5.5]}}}, "fastest_reaction_by_r²SCAN+rVV10_at_250_C": {"equation": "SiPh(OMe)₃ → C₉H₁₃O₃Si* + H*, by C–H scission", "doubts": ["Some of these results are doubtful; see the notes after them."], "sort": "scission of one of its C–H bonds", "lengths_at_its_top_Å": {"C–H, parting": 1.68}, "bader_charge_of_the_gas's_atoms_at_its_end_e": -0.68, "barrier_eV": {"r²SCAN+rVV10": 1.57, "rev-vdW-DF2": 1.4, "optB88-vdW": 1.33, "spread": "0.24 eV (15%)"}, "top_eV": {"r²SCAN+rVV10": 0.04, "rev-vdW-DF2": 0.56, "optB88-vdW": 0.44, "spread": "0.52 eV"}, "reaction_energy_eV": {"r²SCAN+rVV10": -0.81, "rev-vdW-DF2": -0.14, "optB88-vdW": -0.25, "spread": "0.67 eV (83%)"}, "vibrations": "calculated", "log10_prefactor_per_second_at_250_C": 13.0, "notes_on_the_results": {"doubts": ["By r²SCAN+rVV10 at 250 °C its H could return within a second, so its rate holds only if that H is carried off."]}}, "log10_rate_of_the_fastest_reaction_per_site_per_second": {"r²SCAN+rVV10": [-4.2, -1.1, -0.8], "rev-vdW-DF2": [-6.6, -5.6, -4.9], "optB88-vdW": [-5.2, -4.5, -4.0], "spread": [2.4, 4.5, 4.1]}, "other_reactions": [{"equation": "SiPh(OMe)₃ → SiPh(OMe)₂* + OMe*", "r²SCAN+rVV10": {"top_eV": -0.39, "reaction_energy_eV": -0.8}, "notes_on_the_results": {"doubts": ["At 250 °C its product mostly falls back."]}}]}, "SiOCH": {"cell": "1.45 nm², 109 atoms before the gas, 1×1 k-points and 540 eV", "whole_molecule": {"held_by": "1 hydrogen bond between its O and the face's H", "shortest_distances_Å": {"its O to the face's H": 1.76}, "bader_charge_of_the_bound_molecule_e": 0.05, "binding_energy_eV": {"r²SCAN+rVV10": -1.13, "rev-vdW-DF2": -1.05, "optB88-vdW": -1.43, "HSE06-D3(BJ)": -1.29, "ωB97M-V": -1.22, "spread": "0.38 eV (34%)"}, "vibrations": "calculated", "desorption": {"log10_prefactor_per_second_at_250_C": 19.7, "log10_rate_constant_per_second": {"r²SCAN+rVV10": [7.6, 9.9, 11.5], "rev-vdW-DF2": [8.5, 10.7, 12.1], "optB88-vdW": [4.0, 7.0, 9.0], "HSE06-D3(BJ)": [5.6, 8.3, 10.1], "ωB97M-V": [6.4, 9.0, 10.7], "spread": [4.5, 3.7, 3.1]}}}, "fastest_reaction_by_r²SCAN+rVV10_at_250_C": {"equation": "O–H* + SiPh(OMe)₃ → O–SiPh(OMe)₂* + MeOH", "sort": "exchange of its OMe with the face's O–H", "lengths_at_its_top_Å": {"O–H, parting": 1.35, "Si–O, parting": 1.78, "H–O, forming": 1.09, "Si–O, forming": 2.12}, "barrier_eV": {"r²SCAN+rVV10": 1.29, "rev-vdW-DF2": 1.28, "optB88-vdW": 1.38, "HSE06-D3(BJ)": 1.46, "ωB97M-V": 1.38, "spread": "0.18 eV (14%)"}, "top_eV": {"r²SCAN+rVV10": 0.16, "rev-vdW-DF2": 0.24, "optB88-vdW": -0.05, "HSE06-D3(BJ)": 0.16, "ωB97M-V": 0.15, "spread": "0.29 eV (181%)"}, "reaction_energy_with_the_by_product_in_the_gas_eV": {"r²SCAN+rVV10": -0.57, "rev-vdW-DF2": -0.51, "optB88-vdW": -0.71, "HSE06-D3(BJ)": -0.73, "ωB97M-V": -0.64, "spread": "0.22 eV (39%)"}, "the_same_with_the_product_settled_to_a_lower_form_which_the_rates_do_not_use_eV": {"r²SCAN+rVV10": -0.73, "rev-vdW-DF2": -0.67, "optB88-vdW": -0.93, "HSE06-D3(BJ)": -0.93, "ωB97M-V": -0.82, "spread": "0.26 eV (36%)"}, "desorption_barrier_of_the_by_product_eV": {"r²SCAN+rVV10": 0.44, "rev-vdW-DF2": 0.4, "optB88-vdW": 0.55, "HSE06-D3(BJ)": 0.43, "ωB97M-V": 0.45, "spread": "0.15 eV (34%)"}, "vibrations": "calculated", "log10_prefactor_per_second_at_250_C": 11.3}, "log10_rate_of_the_fastest_reaction_per_site_per_second": {"r²SCAN+rVV10": [-5.5, -5.1, -4.8], "rev-vdW-DF2": [-6.4, -5.8, -5.4], "optB88-vdW": [-4.3, -3.1, -3.1], "HSE06-D3(BJ)": [-5.7, -5.2, -4.9], "ωB97M-V": [-5.5, -5.1, -4.8], "spread": [2.1, 2.7, 2.3]}}}, "inhibitor_layers": {"Cu(111)": {"form": "a layer of SiC₉H₁₃O₃ from SiPh(OMe)₃, held by C–Cu and O–Cu bonds (SiPh(OMe)₃ → SiC₉H₁₃O₃* + ½ H₂)", "molecules_in_the_cell": 3, "molecules_per_nm2": 2.0, "height_Å": 6.5, "bonds_to_the_face": {"C–Cu": {"for_each_molecule": 2.0, "mean_Å": 2.15}, "O–Cu": {"for_each_molecule": 0.7, "mean_Å": 2.14}}, "share_of_the_face_hidden_from_above": 0.99, "widest_opening_from_above_Å": 0.5, "widest_opening_with_one_missing_Å": 3.1, "energy_of_adding_the_first_eV": {"r²SCAN+rVV10": -0.49, "rev-vdW-DF2": 0.03, "optB88-vdW": -0.14, "spread": "0.52 eV (106%)"}, "notes_on_the_results": {"doubts": ["By r²SCAN+rVV10 this form wouldn't be taken up in 100 s at 100 Pa and then stay for a second, between 100 and 300 °C, so the layer may not form.", "At 200 °C, with the inhibitor at 100 Pa and what it gives off at 0.1 Pa, this layer's free energy is about 1.2 eV a cell above that of the clean face, by r²SCAN+rVV10 and a lone molecule's thermal terms. So it would fill only with more of the inhibitor, or less of that gas."]}}, "SiOCH": {"form": "a layer of SiC₈H₁₁O₂ from SiPh(OMe)₃, held by Si–O bonds, in place of some of the face's H (SiPh(OMe)₃ + H* → SiC₈H₁₁O₂* + CH₄O)", "doubts": ["Some of these results are doubtful; see the notes after them."], "molecules_in_the_cell": 1, "molecules_per_nm2": 0.7, "height_Å": 3.8, "bonds_to_the_face": {"Si–O": {"for_each_molecule": 1.0, "mean_Å": 1.62}}, "share_of_the_face_hidden_from_above": 0.33, "widest_opening_from_above_Å": 7.8, "face's_protons_left_in_the_cell": {"O–H": 1}, "energy_of_adding_the_first_eV": {"r²SCAN+rVV10": -0.73, "rev-vdW-DF2": -0.67, "optB88-vdW": -0.93, "HSE06-D3(BJ)": -0.92, "ωB97M-V": -0.82, "spread": "0.26 eV (36%)"}, "notes_on_the_results": {"doubts": ["By r²SCAN+rVV10 this form wouldn't be taken up in 100 s at 100 Pa and then stay for a second, between 100 and 300 °C, so the layer may not form.", "The layer that we call full hides 33% of the face, not counting the face's own groups, and has an opening 7.8 Å wide. Molecules in another form might fill that."]}}}, "precursor_on_a_full_layer": {"Cu(111)": "It wasn't calculated, since this layer isn't shown to stay at any of these temperatures, by any of the methods.", "SiOCH": "It wasn't calculated, since this layer isn't shown to stay at any of these temperatures, by any of the methods."}, "precursor_on_a_layer_with_one_molecule_missing": {"Cu(111)": "It wasn't calculated, since this layer isn't shown to stay at any of these temperatures, by any of the methods.", "SiOCH": "It wasn't calculated, since this layer isn't shown to stay at any of these temperatures, by any of the methods."}, "comparison": {"about": "These are calculated steps on ideal slabs, and no forecast of whether or where a film grows, even where the methods agree. A rule that we built on such steps called 22 of 50 published cases of selective deposition rightly (44%), where always saying “no selectivity” gets 25. What follows comes from the same states as the rates above. The precursor's uptake is how often an empty site gains it for at least a second. Where the bound molecule stays that long, every collision is assumed to count, less any that a calculated saddle before that state turns back. Otherwise it's the collisions times the chance of its likeliest reaction that leaves its central atom there. It has a range where a product can fall back or carry that atom off, or where the whole molecule, if it ignored its neighbours, would fill most sites but leaves within a second, as the further step that uses that state up takes a second or no time. Where r²SCAN+rVV10 has a by-product leave within that second, its calculated exit is the further step, and gives no range. By our own criterion the inhibitor stays where a lone molecule takes the layer's form within 100 s at 100 Pa, and then can't return to the gas within a second. A form that loses an H to a metal, or an acidic one to a bare metallic nitride's N or a metal's adsorbed O (whose hop to the metal is assumed), stays instead unless it's over 0.2 eV uphill in free energy, with that H adsorbed or gone as H₂ at 0.1 Pa, and always where we lack the H's energy. The layer is then taken to be complete, unless heat removes one of its molecules, or takes one over the top of a scission on a metal (other than a β hydrogen's), within a second, which may only thin it, and the precursor then has no rate. Nor has it where a form that wouldn't last crosses such a top, or loses one of two fragments other than H, sooner than it returns to the gas. Otherwise, where no form stays the surface is taken to be clean, though a few molecules may still break there, and where only another form does, whose layer wasn't calculated, the precursor has no rate. A layer is full by our own cut-off on what a further molecule gains, and a missing molecule's site is as it was before the inhibitor came. Further bonds, cross-links and reactions of a molecule's leftover ligands are left out, and only a few sorts of loss were searched. A form that has given off a by-product is assumed not to return, though on a hydroxylated oxide it might, by taking a neighbouring OH's proton.", "the_inhibitor's_fate": {"Cu(111)": {"r²SCAN+rVV10": ["doesn't stay", "doesn't stay", "doesn't stay"], "rev-vdW-DF2": ["doesn't stay", "doesn't stay", "doesn't stay"], "optB88-vdW": ["doesn't stay", "doesn't stay", "doesn't stay"]}, "SiOCH": {"r²SCAN+rVV10": ["reacts too slowly to stay", "reacts too slowly to stay", "reacts too slowly to stay"], "rev-vdW-DF2": ["reacts too slowly to stay", "reacts too slowly to stay", "reacts too slowly to stay"], "optB88-vdW": ["reacts too slowly to stay", "reacts too slowly to stay", "reacts too slowly to stay"], "HSE06-D3(BJ)": ["reacts too slowly to stay", "reacts too slowly to stay", "reacts too slowly to stay"], "ωB97M-V": ["reacts too slowly to stay", "reacts too slowly to stay", "reacts too slowly to stay"]}}, "log10_of_the_precursor's_uptake_on_Cu(111)_over_that_on_SiOCH": {"without the inhibitor": {"r²SCAN+rVV10": ["16.4 to 22.8", 15.8, 12.6], "rev-vdW-DF2": ["12.1 to 15.0", 11.2, 8.9], "optB88-vdW": ["9.4 to 18.1", 9.8, 7.6], "spread": [7.8, 6.0, 5.0]}}, "at_250_C": {"the inhibitor": "By r²SCAN+rVV10, on Cu(111) the inhibitor doesn't stay, and on SiOCH it reacts too slowly to stay.", "without the inhibitor": "By r²SCAN+rVV10, on Cu(111) the precursor is taken up by reacting (Ru(EtCp)₂ → C₁₄H₁₇Ru* + H*, by C–H scission), at about 10^1 s⁻¹. On Cu(111) that holds only if the H that it loses doesn't return. On SiOCH the precursor is taken up by reacting (O–H* + Ru(EtCp)₂ → O–Ru(EtCp)* + EtCpH), at under 10^-10 s⁻¹. On SiOCH part of that reaction's way has no calculated top, so the rate may be too high. Its calculated uptake is at least tenfold faster on Cu(111) by all 3 methods."}}, "run_times": {"about": "Measured hours of all the calculations that this pair draws on, most of which other records share. A card is a GPU.", "programs": ["dft", "dft", "PET-MAD-S 1.6.0", "simple-dftd3 1.7"], "r²SCAN+rVV10": {"core_hours": 2036.87, "card_hours": 0.04}, "rev-vdW-DF2": {"core_hours": 118.04}, "optB88-vdW": {"core_hours": 84.79}, "HSE06-D3(BJ)": {"core_hours": 15.22, "card_hours": 0.04}, "ωB97M-V": {"core_hours": 35.15, "card_hours": 0.1}, "searches, and other runs": {"core_hours": 373.08, "card_hours": 0.13}}}